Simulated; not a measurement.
{"film": "amorphous InGaZnO₄ of low density (5.53 g/cm³)", "defect": "an oxygen vacancy", "method": "Plane-wave PAW DFT in VASP 6.6.1, with the potentials In_d, Ga_d_GW, Zn, O and H, at 450 eV, in a periodic amorphous cell of about 72 metal atoms, made self-consistent at the one k-point (¼, ¼, ¼). Each run begins with a rough one in PBEsol, which in a charged cell gives a BRMIX warning, as it starts from neutral atoms. Every run is a single point at a structure that r²SCAN relaxed in our DFT code, in a cell that a learned potential had quenched. A defect's structure is a minimum from a search about one site. It needn't be the lowest there, nor its charge the stable one. The cell has one defect for about 100 O, and a uniform background cancels any charge. Its O are matched to the perfect film's by the least movement, which also names any vacant site, and a distance from the defect is from the nearest of that site and its H. The O K edge is the absorption of X-rays by one O's 1s electron, in the dipole approximation, as the mean of three polarisations. The cell is made self-consistent, without spin, with a whole 1s electron or half of one taken from that O and from the cell, in the meta-GGA r²SCAN or LAK. With that density held, the empty levels are found at four special k-points. A line's energy is its level, plus the cost in total energy of the whole hole in the same functional, plus one constant for each method, which puts crystalline ZnO's highest peak at 537.6 eV, the median of seven published spectra, which span 1.1 eV. Lines are Gaussians, 1 eV wide at half height, and there are no vibrations or excitations of a second electron. Everything is for 528 to 548 eV. The edge is where the cross-section first reaches 0.25 Mb, the mean energy is weighted by it, and a peak is a maximum that stands out by 3% of the highest. An initial-state shift is the depth of r²SCAN's 1s level with no hole, less the mean in the perfect cell. For that, the levels of the half of the atoms that lie furthest from the defect are aligned with the perfect cell's. The O is the hydroxyl's, or at a vacancy the one within 4 Å whose level the vacancy changes most, up or down. It's compared with the O at the same site of the perfect film. A film's spectrum would be the mean over all its O. The initial-state shifts aren't corrected for the charged defect's periodic images or background. In, Ga and Zn count as bonded to O within 2.65, 2.35 and 2.5 Å, and to H within 2.45, 2.2 and 2.25, and H to O within 1.3.", "film's_making": "The film is modelled by 8 cubic, periodic and stoichiometric cells of 168 atoms, with no surface and no hydrogen of their own. A learned potential cooled each from a melt, at 10 K/ps from 1,900 to 700 K, in a swollen box that it then released, which left it less dense, with wider voids. r²SCAN relaxed the cells to zero pressure, though a cube keeps a shear stress of about 1 GPa, and aged them: it put a vacancy (neutral, and +2) or a proton at each O, or a hydride beside each metal atom, relaxed, undid that and relaxed again, and kept any form that was over 0.04 eV lower with no O–O or metal–metal bond. A wider search can still find lower ones. A sputtered or ALD film isn't made so, and its structure may differ.", "known_errors": "At three sites in r²SCAN with a whole hole, a 3×3×3 mesh in place of the four k-points changed the cross-section by 1% on average, and moved the edge and peaks by at most 0.1 eV, though a faint peak can come or go. No larger cell was tried, and no second code has repeated a spectrum.", "lab_check": "Six measured peaks of crystalline β-Ga₂O₃, In₂O₃ and Mg(OH)₂ were compared with our nearest ones. On the scale that we had fixed beforehand, from the highest peaks of ZnO and MgO, r²SCAN's with a whole hole were 1.0 eV off on average, or 30% of the peaks' spacing, which misses our bar of 15%. That matched different peaks of MgO, so after seeing the spectra we set the scale here on ZnO alone. On it the miss is 0.5 eV (15%) with a whole hole in either functional, which is no fresh test. Half a hole does as well on the oxides, but gives no separate first peak in the hydroxide. The heights weren't checked, and we found no measured spectrum of a film like these or of a defect.", "series": "O K edges: oxygen vacancies in amorphous InGaZnO₄ of low density (5.53 g/cm³)", "cell": {"name": "cell 6, site 156", "atoms_with_no_defect": "In24 Ga24 Zn24 O96", "side_Å": 13.27, "film's_density_g/cm³": 5.53}, "charge": "+2", "metals_about_the_vacant_site_in_the_perfect_film": "In3Zn", "atoms_within_4_Å_of_the_defect_or_described_below,_by_their_numbers_in_this_cell,_xyz_in_Å": "the vacant site: 0.00 0.00 0.00; O 131: -1.02 1.14 -0.73; In 23: 1.00 1.67 -1.09; In 22: -0.61 -1.63 1.67; O 133: -0.49 -2.54 -0.16; O 101: 1.48 2.09 0.85; In 5: -2.48 1.05 0.77; O 107: -2.59 -0.95 1.28; O 117: 0.38 -0.51 3.02; O 94: 1.87 -2.27 1.08; In 19: 1.68 1.08 2.62; O 113: 2.96 0.87 -1.54; Zn 61: 2.67 -2.19 -0.63; Zn 58: -1.67 2.20 -2.19; Ga 47: -1.96 -2.66 -1.24; O 85: 0.24 2.35 -2.95; O 137: 3.32 0.09 1.82; O 162: -3.04 -1.33 -1.97; O 142: -2.13 2.63 1.91; O 73: 2.03 -2.15 -2.53; O 95: -0.67 -0.93 -3.78", "about_this_form": ["The film doesn't go back once this defect is undone, so its changes include a lasting rearrangement."], "O": "atom 142", "is": "the most changed O within 4 Å", "neighbours_(and_how_many_O_each_metal_has)": "Ga at 1.78 Å (4 O), In at 1.98 Å (4 O)", "from_the_defect_Å": 3.89, "in_the_perfect_film": "Ga at 1.86 Å (4 O), In at 2.10 Å (4 O), In at 2.14 Å (5 O)", "moved_from_there_Å": 0.88, "initial-state_shift_in_r²SCAN_eV": -0.67, "of_which_the_change_from_the_perfect_film_eV": -0.65, "absorption_in_the_perfect_film": {"cross-section_in_Mb_at_every_0.5_eV_from_528_eV": {"r²SCAN, whole hole": "0.00 0.00 0.00 0.00 0.00 0.03 0.09 0.18 0.34 0.57 0.80 0.93 1.03 1.18 1.05 0.88 0.83 0.73 0.66 0.66 0.67 0.56 0.44 0.39 0.38 0.36 0.34 0.31 0.30 0.31 0.31 0.33 0.34 0.33 0.34 0.35 0.36 0.39 0.42 0.45 0.48", "r²SCAN, half a hole": "0.00 0.00 0.00 0.00 0.02 0.06 0.12 0.22 0.33 0.49 0.64 0.67 0.86 1.16 1.26 1.24 1.18 1.02 0.92 0.93 0.86 0.70 0.58 0.55 0.53 0.47 0.41 0.38 0.38 0.37 0.37 0.37 0.38 0.38 0.38 0.38 0.41 0.44 0.47 0.50 0.48", "LAK, whole hole": "0.00 0.00 0.00 0.00 0.01 0.03 0.09 0.18 0.37 0.59 0.79 0.92 1.08 1.24 1.07 0.87 0.75 0.64 0.63 0.67 0.64 0.51 0.40 0.35 0.35 0.33 0.31 0.29 0.29 0.29 0.31 0.34 0.34 0.33 0.33 0.35 0.37 0.40 0.41 0.44 0.46"}, "peaks_in_eV_(and_Mb)": {"r²SCAN, whole hole": "534.5 (1.18)", "r²SCAN, half a hole": "535.0 (1.26)", "LAK, whole hole": "534.5 (1.24), 537.6 (0.67)"}, "edge_eV": {"r²SCAN, whole hole": 531.75, "r²SCAN, half a hole": 531.64, "LAK, whole hole": 531.71}, "mean_energy_eV": {"r²SCAN, whole hole": 538.24, "r²SCAN, half a hole": 538.45, "LAK, whole hole": 538.19}}, "absorption_with_the_defect": {"cross-section_in_Mb_at_every_0.5_eV_from_528_eV": {"r²SCAN, whole hole": "0.00 0.00 0.00 0.05 0.18 0.27 0.32 0.40 0.52 0.75 0.89 0.85 0.75 0.67 0.71 0.76 0.68 0.59 0.54 0.50 0.46 0.41 0.38 0.37 0.36 0.37 0.41 0.42 0.43 0.46 0.45 0.44 0.43 0.42 0.42 0.41 0.42 0.40 0.37 0.39 0.43", "r²SCAN, half a hole": "0.00 0.00 0.02 0.08 0.17 0.25 0.34 0.40 0.51 0.63 0.73 0.80 0.84 0.92 1.08 1.02 0.79 0.69 0.69 0.67 0.60 0.53 0.49 0.46 0.45 0.49 0.49 0.49 0.53 0.52 0.50 0.49 0.49 0.48 0.46 0.48 0.46 0.42 0.42 0.45 0.45", "LAK, whole hole": "0.00 0.00 0.01 0.08 0.21 0.25 0.31 0.41 0.58 0.83 0.93 0.87 0.73 0.65 0.71 0.72 0.62 0.54 0.51 0.48 0.43 0.39 0.35 0.34 0.33 0.35 0.39 0.40 0.42 0.45 0.44 0.43 0.42 0.42 0.42 0.42 0.40 0.37 0.36 0.38 0.40"}, "peaks_in_eV_(and_Mb)": {"r²SCAN, whole hole": "533.1 (0.89), 535.4 (0.77), 542.6 (0.46)", "r²SCAN, half a hole": "535.1 (1.10), 542.1 (0.54)", "LAK, whole hole": "533.0 (0.93), 535.3 (0.73), 542.6 (0.45)"}, "edge_eV": {"r²SCAN, whole hole": 530.36, "r²SCAN, half a hole": 530.47, "LAK, whole hole": 530.4}, "mean_energy_eV": {"r²SCAN, whole hole": 538.26, "r²SCAN, half a hole": 538.4, "LAK, whole hole": 538.14}}, "change_from_the_perfect_film_eV": {"edge": {"r²SCAN, whole hole": -1.4, "r²SCAN, half a hole": -1.17, "LAK, whole hole": -1.31}, "mean energy": {"r²SCAN, whole hole": 0.02, "r²SCAN, half a hole": -0.05, "LAK, whole hole": -0.06}}, "run_times": ["r²SCAN ground state, with core levels and field gradients, in VASP, 2 runs (167 to 168 atoms): 847 to 947 s each on 16 vCPUs (AMD EPYC, Intel Xeon).", "r²SCAN single point with a core hole, and its absorption at that density, in VASP, 2 runs (167 to 168 atoms): 2,215 to 2,416 s each on 16 vCPUs (AMD EPYC, Intel Xeon).", "r²SCAN single point with half a core hole, and its absorption at that density, in VASP, 2 runs (167 to 168 atoms): 2,135 to 2,342 s each on 16 vCPUs (AMD EPYC, Intel Xeon).", "LAK single point with a core hole, and its absorption at that density, in VASP, 2 runs (167 to 168 atoms): 2,311 to 2,545 s each on 16 vCPUs (Intel Xeon).", "LAK ground state, with core levels and field gradients, in VASP, 2 runs (167 to 168 atoms): 924 to 936 s each on 16 vCPUs (AMD EPYC)."]}